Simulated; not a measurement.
{"material": "amorphous Ti₀.₉B₀.₁O₁.₉₅ on 4H-SiC", "family": "amorphous insulators on GaN and silicon carbide", "design": {"channel": "4H-SiC", "host": "Ti", "guest": "B", "share": 0.1, "nitrogen": 0}, "what": "one cell of amorphous Ti₀.₉B₀.₁O₁.₉₅", "formula": "Ti32B4O70", "method": "Quenched from the melt with the learned potential PET-MAD, which also gave the vibrations, and relaxed with its cell in r²SCAN (our DFT code). The gap with vibrations is from one snapshot, so its difference from the gap at rest is noisy. A gap is at Γ. It passes over one filled level for every 20 anions, and up to as many empty ones that are spread over fewer than ten atoms. The number of empty levels that are passed over is 0 in r²SCAN, 0 in HSE06, and in dielectric-dependent PBE0 0 at rest and 1 in the snapshot. So those four gaps may not all end on the same level. With no empty level passed over in each, and the same filled ones, the gaps would be 3.33, 4.53, 5.21 and 4.71 eV. Our DFT code is version 0.2.0, and VASP is version 6.6.1, in our patched build r10. PET-MAD gives forces in two ways, as the gradient of its energy and by a quicker direct prediction, which needn't agree with it. This cell was quenched with the gradient, and the glasses in the method's own check against measurements with the direct forces. The optical permittivity is from r²SCAN in VASP.", "check_against_measurements": {"summary": "Barriers for holes were compared with 18 photoemission values from three groups, mostly of simple oxides on GaN. A change of insulator within one group's values was 0.63 eV off, against 1.03 eV for predicting no change, but among the metal oxides alone it was hardly better than predicting no change. Barriers for electrons failed the same check (1.6 eV off, no better than no change), and oxynitrides, the interface's own dipole and the other properties are unchecked.", "properties": {"barrier for holes": {"bar": "missed, with an error in a change of 0.63 eV, where 0.5 was allowed and predicting no change gives 1.03", "least_change_taken_as_resolved": "0.65 eV"}}, "failed": {"barrier for electrons": "an error in a change of 1.63 eV, against a bar of 0.50 and 1.60 for predicting no change"}}, "known_limit": "Against 12 measured cases on GaN and SiC, ten of this method's conduction edges were within about 0.8 eV, as often high as low. MgO's was about 3 eV too low, and that of an oxide of Al and Ti 1.5 eV too high. So a change in the barrier for electrons between insulators was no better than predicting none.", "caveats": ["By our own rule, a cell is partly crystallised if its cations' strongest Bragg peak is over half a perfect crystal's. Glassy ones have 0.15 to 0.4 of it, and some lie between.", "The hybrid's gaps of these glasses can miss those of real films by about 2 eV either way. Silica's is 9.9 eV against a measured 8.9 (Afanas'ev and Stesmans, 2000), and MgO's barriers on GaN are 2.3 eV for holes and 0.1 for electrons, against a measured 1.2 and 2.8 (Supardan and colleagues, 2019)."], "quench_ps": 14.7, "partly_crystallised": false, "density_g_cm3": 2.953, "optical_permittivity_zz": 4.152, "gap_ev": {"r2scan": 3.333, "hse06": 4.532, "dielectric_dependent_pbe0": 5.21, "dielectric_dependent_pbe0_with_vibrations": 4.951}, "cations": {"B": {"anions_around": 3.0, "median_bond_angstrom": 1.38}, "Ti": {"anions_around": 5.031, "median_bond_angstrom": 1.888}}, "largest_force_left_ev_angstrom": 0.054, "structure_from_learned_potential": {"lattice_angstrom": [[11.513, 0.0, 0.0], [0.0, 11.513, 0.0], [0.0, 0.0, 11.513]], "sites_fractional": [["O", 0.3467, 0.5471, 0.1461], ["O", 0.6671, 0.8171, 0.7567], ["O", 0.8425, 0.4192, 0.1558], ["O", 0.1253, 0.9033, 0.2598], ["O", 0.1845, 0.1542, 0.09], ["O", 0.68, 0.7781, 0.3079], ["Ti", 0.6187, 0.6597, 0.2273], ["Ti", 0.4487, 0.8789, 0.0698], ["Ti", 0.55, 0.3667, 0.6237], ["O", 0.496, 0.7355, 0.1428], ["Ti", 0.6446, 0.095, 0.1258], ["O", 0.6113, 0.2951, 0.8812], ["O", 0.8989, 0.7478, 0.8577], ["Ti", 0.9994, 0.425, 0.1253], ["Ti", 0.3479, 0.1433, 0.0434], ["O", 0.6796, 0.1255, 0.5261], ["Ti", 0.5379, 0.4827, 0.3911], ["O", 0.5666, 0.9485, 0.1672], ["O", 0.6363, 0.4838, 0.5234], ["O", 0.2862, 0.5212, 0.8972], ["Ti", 0.4056, 0.2703, 0.3493], ["Ti", 0.0721, 0.8333, 0.5957], ["Ti", 0.7924, 0.5335, 0.5474], ["O", 0.0381, 0.3207, 0.2661], ["O", 0.091, 0.2721, 0.5205], ["O", 0.3488, 0.9978, 0.0994], ["Ti", 0.0407, 0.6513, 0.2275], ["O", 0.4736, 0.6132, 0.3244], ["O", 0.8023, 0.6616, 0.4641], ["O", 0.856, 0.2473, 0.8607], ["B", 0.8857, 0.0143, 0.0385], ["O", 0.3589, 0.8291, 0.3161], ["O", 0.7788, 0.9511, 0.3846], ["O", 0.9962, 0.5242, 0.2965], ["Ti", 0.8457, 0.7976, 0.3948], ["O", 0.5191, 0.146, 0.0393], ["Ti", 0.0393, 0.4085, 0.4165], ["O", 0.6768, 0.5196, 0.2995], ["O", 0.7059, 0.643, 0.0985], ["B", 0.6663, 0.5691, 0.013], ["O", 0.9594, 0.0406, 0.1298], ["O", 0.6645, 0.0948, 0.2876], ["O", 0.19, 0.7478, 0.5029], ["Ti", 0.0946, 0.1108, 0.4616], ["Ti", 0.5266, 0.0783, 0.544], ["Ti", 0.7853, 0.1246, 0.4104], ["B", 0.9642, 0.2937, 0.8818], ["O", 0.9241, 0.9626, 0.9413], ["O", 0.1497, 0.7503, 0.9204], ["O", 0.5442, 0.9422, 0.4547], ["Ti", 0.1726, 0.6014, 0.5904], ["O", 0.785, 0.2753, 0.3493], ["Ti", 0.58, 0.9436, 0.7906], ["Ti", 0.0214, 0.8487, 0.8786], ["O", 0.3156, 0.6087, 0.6598], ["O", 0.1368, 0.9141, 0.0264], ["O", 0.4814, 0.4508, 0.729], ["O", 0.4288, 0.1425, 0.4389], ["O", 0.6734, 0.0686, 0.7933], ["O", 0.6765, 0.2605, 0.1244], ["O", 0.1947, 0.6899, 0.2747], ["O", 0.9115, 0.4387, 0.5035], ["Ti", 0.1879, 0.2613, 0.2274], ["Ti", 0.2965, 0.4517, 0.0369], ["O", 0.2588, 0.3299, 0.3538], ["O", 0.3, 0.3075, 0.7531], ["O", 0.9393, 0.1043, 0.4555], ["O", 0.1436, 0.5107, 0.4615], ["O", 0.7999, 0.5908, 0.6913], ["O", 0.5372, 0.3556, 0.2889], ["Ti", 0.7187, 0.2245, 0.7904], ["Ti", 0.3215, 0.4804, 0.7508], ["O", 0.1741, 0.3856, 0.112], ["O", 0.0464, 0.277, 0.7955], ["O", 0.1394, 0.1209, 0.3097], ["O", 0.4485, 0.3843, 0.4854], ["O", 0.6861, 0.5972, 0.9011], ["O", 0.4884, 0.2151, 0.6506], ["Ti", 0.3514, 0.1547, 0.7327], ["O", 0.7015, 0.3202, 0.6684], ["O", 0.3, 0.7813, 0.0678], ["Ti", 0.3523, 0.6881, 0.2192], ["O", 0.3588, 0.2128, 0.2069], ["Ti", 0.2166, 0.8407, 0.3717], ["O", 0.0592, 0.6849, 0.6582], ["O", 0.2189, 0.1383, 0.6488], ["O", 0.0327, 0.5793, 0.0883], ["O", 0.0618, 0.9062, 0.7387], ["O", 0.1505, 0.9606, 0.491], ["Ti", 0.7246, 0.3683, 0.239], ["Ti", 0.7639, 0.6948, 0.8025], ["Ti", 0.148, 0.291, 0.6787], ["Ti", 0.559, 0.3188, 0.0208], ["O", 0.3949, 0.3284, 0.0129], ["B", 0.1999, 0.8116, 0.0066], ["O", 0.6031, 0.4731, 0.048], ["O", 0.9307, 0.7587, 0.2709], ["O", 0.9869, 0.351, 0.9822], ["O", 0.3388, 0.1163, 0.8839], ["O", 0.4686, 0.0024, 0.683], ["O", 0.942, 0.841, 0.5122], ["Ti", 0.1126, 0.0169, 0.1532], ["O", 0.1672, 0.453, 0.6784], ["Ti", 0.6254, 0.9336, 0.3256], ["O", 0.5071, 0.9011, 0.9277], ["O", 0.7694, 0.0414, 0.0509]]}, "structure_after_r2scan": {"lattice_angstrom": [[11.261, 0.193, -0.004], [0.193, 11.814, 0.091], [-0.004, 0.091, 11.393]], "sites_fractional": [["O", 0.3485, 0.5541, 0.1359], ["O", 0.6566, 0.8167, 0.7558], ["O", 0.8355, 0.4154, 0.1607], ["O", 0.1325, 0.9219, 0.2481], ["O", 0.1842, 0.1693, 0.0923], ["O", 0.6799, 0.7832, 0.3049], ["Ti", 0.6203, 0.6604, 0.2356], ["Ti", 0.4437, 0.8865, 0.0806], ["Ti", 0.5543, 0.3604, 0.631], ["O", 0.4996, 0.7396, 0.145], ["Ti", 0.644, 0.0972, 0.1333], ["O", 0.619, 0.2851, 0.8836], ["O", 0.8922, 0.7453, 0.8524], ["Ti", 0.9941, 0.425, 0.1231], ["Ti", 0.349, 0.1526, 0.0428], ["O", 0.6893, 0.1157, 0.5365], ["Ti", 0.535, 0.4847, 0.3987], ["O", 0.5602, 0.9557, 0.1748], ["O", 0.6312, 0.4869, 0.5357], ["O", 0.2734, 0.5153, 0.893], ["Ti", 0.41, 0.2741, 0.3506], ["Ti", 0.0808, 0.8304, 0.5915], ["Ti", 0.7872, 0.5428, 0.5439], ["O", 0.0346, 0.3214, 0.2693], ["O", 0.0866, 0.2826, 0.5187], ["O", 0.3315, 0.0049, 0.0993], ["Ti", 0.0381, 0.6466, 0.2136], ["O", 0.4701, 0.6144, 0.3255], ["O", 0.7992, 0.6704, 0.462], ["O", 0.8615, 0.2245, 0.8696], ["B", 0.8898, 0.0157, 0.0338], ["O", 0.3587, 0.8311, 0.3066], ["O", 0.7854, 0.9495, 0.3834], ["O", 0.996, 0.5242, 0.2878], ["Ti", 0.8496, 0.7974, 0.3863], ["O", 0.5183, 0.1458, 0.0388], ["Ti", 0.039, 0.4125, 0.4152], ["O", 0.678, 0.5176, 0.3135], ["O", 0.7051, 0.6275, 0.1069], ["B", 0.663, 0.5641, 0.016], ["O", 0.9768, 0.0513, 0.1067], ["O", 0.662, 0.0941, 0.2957], ["O", 0.1993, 0.7449, 0.4964], ["Ti", 0.1095, 0.1103, 0.4817], ["Ti", 0.5311, 0.0781, 0.5494], ["Ti", 0.7936, 0.1178, 0.4174], ["B", 0.9618, 0.2867, 0.8852], ["O", 0.9144, 0.9526, 0.9386], ["O", 0.1366, 0.7415, 0.9342], ["O", 0.5462, 0.9431, 0.464], ["Ti", 0.1773, 0.6025, 0.581], ["O", 0.7836, 0.2676, 0.3571], ["Ti", 0.5736, 0.9431, 0.796], ["Ti", 0.0141, 0.8441, 0.8735], ["O", 0.3236, 0.595, 0.6516], ["O", 0.1442, 0.9207, 0.9976], ["O", 0.4825, 0.4375, 0.7409], ["O", 0.4343, 0.1477, 0.4442], ["O", 0.6713, 0.0592, 0.7968], ["O", 0.6714, 0.2583, 0.1332], ["O", 0.19, 0.6978, 0.2626], ["O", 0.9063, 0.4464, 0.4995], ["Ti", 0.1867, 0.261, 0.2369], ["Ti", 0.2923, 0.453, 0.0365], ["O", 0.2628, 0.3403, 0.3527], ["O", 0.2977, 0.3045, 0.7414], ["O", 0.9477, 0.1021, 0.4707], ["O", 0.1431, 0.5155, 0.4546], ["O", 0.7965, 0.5918, 0.6905], ["O", 0.5367, 0.3639, 0.2909], ["Ti", 0.7241, 0.2085, 0.7917], ["Ti", 0.3174, 0.4721, 0.7483], ["O", 0.173, 0.3915, 0.1178], ["O", 0.0421, 0.2817, 0.7939], ["O", 0.1581, 0.1336, 0.3346], ["O", 0.453, 0.3794, 0.4921], ["O", 0.6783, 0.6032, 0.9052], ["O", 0.4928, 0.2108, 0.6577], ["Ti", 0.3492, 0.1517, 0.7277], ["O", 0.7087, 0.307, 0.6708], ["O", 0.3014, 0.7871, 0.0636], ["Ti", 0.3516, 0.6872, 0.2123], ["O", 0.3668, 0.2128, 0.2107], ["Ti", 0.2148, 0.8442, 0.3637], ["O", 0.0667, 0.6865, 0.6571], ["O", 0.2118, 0.1399, 0.637], ["O", 0.0202, 0.5741, 0.0765], ["O", 0.0614, 0.9014, 0.7346], ["O", 0.16, 0.9548, 0.4898], ["Ti", 0.7204, 0.3639, 0.249], ["Ti", 0.756, 0.6938, 0.8016], ["Ti", 0.142, 0.3001, 0.6739], ["Ti", 0.561, 0.3187, 0.0203], ["O", 0.3922, 0.3286, 0.0117], ["B", 0.1988, 0.8121, 0.0], ["O", 0.6019, 0.4677, 0.0425], ["O", 0.932, 0.7592, 0.2566], ["O", 0.9803, 0.347, 0.9833], ["O", 0.3353, 0.1246, 0.8824], ["O", 0.4597, 0.006, 0.6875], ["O", 0.9538, 0.8357, 0.4989], ["Ti", 0.1353, 0.0176, 0.1258], ["O", 0.1611, 0.4558, 0.6743], ["Ti", 0.6257, 0.9363, 0.3314], ["O", 0.5026, 0.9078, 0.9376], ["O", 0.7722, 0.0425, 0.0601]]}, "run_times": ["r²SCAN and HSE06 on the channel's crystal in our DFT code (8 atoms): 8 s on 16 vCPUs (Intel Xeon).", "melt and quench of the insulator on the channel with PET-MAD, 10 runs (283 atoms): 676 to 2,225 s each on 16 vCPUs (AMD EPYC, Intel Xeon).", "r²SCAN relaxation of the stack in our DFT code, 10 runs (379 atoms): 234 to 877 s each on 16 vCPUs (AMD EPYC, Intel Xeon).", "melt, quench and vibrations of the glass with PET-MAD, on its energy's gradient, 6 runs (106 atoms): 3,892 to 4,094 s each on 4 vCPUs (AMD EPYC).", "r²SCAN relaxation of the glass in our DFT code, 6 runs (106 atoms): 137 to 436 s each on 16 vCPUs (AMD EPYC, Intel Xeon).", "levels of the glass in our DFT code, once with HSE06 and twice with dielectric-dependent PBE0, 6 runs (106 atoms): 332 to 733 s each on 16 vCPUs (AMD EPYC, Intel Xeon)."]}